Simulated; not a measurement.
{"material": "amorphous Zr₀.₇Nb₀.₃O₂.₁₅ on GaN", "family": "amorphous insulators on GaN and silicon carbide", "design": {"channel": "GaN", "host": "Zr", "guest": "Nb", "share": 0.3, "nitrogen": 0}, "what": "one periodic stack of amorphous Zr₀.₇Nb₀.₃O₂.₁₅ and GaN(0001), with two interfaces", "formula": "Ga120Nb10Zr23H18N120O80", "method": "Quenched from the melt with the learned potential PET-MAD, and partly relaxed in r²SCAN with the channel's inner planes held. The barriers use this stack's line-up, HSE06 edges for the channel, and dielectric-dependent PBE0 edges for the vibrating glass. The channel is two mirrored halves, whose backs are capped with hydrogen and face each other across a gap.", "check_against_measurements": {"summary": "Barriers for holes were compared with 18 photoemission values from three groups, mostly of simple oxides on GaN. A change of insulator within one group's values was 0.63 eV off, against 1.03 eV for predicting no change, but among the metal oxides alone it was hardly better than predicting no change. Barriers for electrons failed the same check (1.6 eV off, no better than no change), and oxynitrides, the interface's own dipole and the other properties are unchecked.", "properties": {"barrier for holes": {"bar": "missed, with an error in a change of 0.63 eV, where 0.5 was allowed and predicting no change gives 1.03", "least_change_taken_as_resolved": "0.65 eV"}}, "failed": {"barrier for electrons": "an error in a change of 1.63 eV, against a bar of 0.50 and 1.60 for predicting no change"}}, "known_limit": "Against 12 measured cases on GaN and SiC, ten of this method's conduction edges were within about 0.8 eV, as often high as low. MgO's was about 3 eV too low, and that of an oxide of Al and Ti 1.5 eV too high. So a change in the barrier for electrons between insulators was no better than predicting none.", "caveats": ["By our own rule, a cell is partly crystallised if its cations' strongest Bragg peak is over half a perfect crystal's. Glassy ones have 0.15 to 0.4 of it, and some lie between.", "The hybrid's gaps of these glasses can miss those of real films by about 2 eV either way. Silica's is 9.9 eV against a measured 8.9 (Afanas'ev and Stesmans, 2000), and MgO's barriers on GaN are 2.3 eV for holes and 0.1 for electrons, against a measured 1.2 and 2.8 (Supardan and colleagues, 2019)."], "against_photoemission": "This very pair wasn't compared. In the check's ZrO₂ on GaN, the insulator's conduction edge over the channel's valence edge is 0.32 eV below one group's measured value, and the barrier for holes is 0.75 eV above one group's measured value. This design may miss by another amount.", "quench_ps": 13.8, "partly_crystallised": false, "strongest_bragg_peak_of_the_cations": 0.264, "barriers_ev": {"electrons": 0.707, "holes": 1.193}, "r2scan_gap_at_one_k_point_ev": 2.254, "largest_force_left_ev_angstrom": 0.225, "structure_from_learned_potential": {"lattice_angstrom": [[9.567, 5.524, 0.0], [-9.567, 5.524, 0.0], [0.0, 0.0, 44.542]], "sites_fractional": [["Ga", 0.0046, 0.4995, 0.6297], ["Ga", 0.1704, 0.8292, 0.6309], ["Ga", 0.9995, 0.9964, 0.628], ["Ga", 0.1685, 0.3291, 0.6283], ["Ga", 0.3358, 0.6649, 0.6294], ["Ga", 0.3334, 0.1626, 0.6311], ["Ga", 0.5018, 0.5002, 0.6319], ["Ga", 0.6695, 0.8302, 0.6307], ["Ga", 0.5008, 0.9977, 0.6293], ["Ga", 0.6724, 0.3315, 0.6321], ["Ga", 0.8258, 0.6539, 0.6291], ["Ga", 0.8354, 0.1642, 0.6294], ["N", 0.1698, 0.6644, 0.615], ["N", 0.3339, 0.9984, 0.6156], ["N", 0.1692, 0.163, 0.6149], ["N", 0.3344, 0.4972, 0.6156], ["N", 0.503, 0.8311, 0.6159], ["N", 0.5028, 0.3317, 0.6183], ["N", 0.6651, 0.6632, 0.6148], ["N", 0.8327, 0.9971, 0.615], ["N", 0.6683, 0.1641, 0.6157], ["N", 0.8359, 0.494, 0.6147], ["N", 0.9986, 0.8257, 0.6176], ["N", 0.0018, 0.3311, 0.6157], ["Ga", 0.1671, 0.6663, 0.5716], ["Ga", 0.3334, 0.0, 0.5719], ["Ga", 0.1677, 0.1665, 0.5713], ["Ga", 0.3341, 0.5, 0.5718], ["Ga", 0.5008, 0.8331, 0.5719], ["Ga", 0.5009, 0.3335, 0.573], ["Ga", 0.666, 0.6662, 0.5716], ["Ga", 0.8325, 0.9994, 0.5714], ["Ga", 0.6669, 0.1668, 0.5719], ["Ga", 0.8333, 0.4986, 0.5715], ["Ga", 0.9999, 0.8316, 0.5723], ["Ga", 0.0, 0.3333, 0.5716], ["N", 0.0, 0.5, 0.5572], ["N", 0.1667, 0.8333, 0.5572], ["N", 0.0, 0.0, 0.5572], ["N", 0.1667, 0.3333, 0.5572], ["N", 0.3333, 0.6667, 0.5572], ["N", 0.3333, 0.1667, 0.5572], ["N", 0.5, 0.5, 0.5572], ["N", 0.6667, 0.8333, 0.5572], ["N", 0.5, 0.0, 0.5572], ["N", 0.6667, 0.3333, 0.5572], ["N", 0.8333, 0.6667, 0.5572], ["N", 0.8333, 0.1667, 0.5572], ["Ga", 0.0, 0.5, 0.5133], ["Ga", 0.1667, 0.8333, 0.5133], ["Ga", 0.0, 0.0, 0.5133], ["Ga", 0.1667, 0.3333, 0.5133], ["Ga", 0.3333, 0.6667, 0.5133], ["Ga", 0.3333, 0.1667, 0.5133], ["Ga", 0.5, 0.5, 0.5133], ["Ga", 0.6667, 0.8333, 0.5133], ["Ga", 0.5, 0.0, 0.5133], ["Ga", 0.6667, 0.3333, 0.5133], ["Ga", 0.8333, 0.6667, 0.5133], ["Ga", 0.8333, 0.1667, 0.5133], ["N", 0.1667, 0.6667, 0.4989], ["N", 0.3333, 1.0, 0.4989], ["N", 0.1667, 0.1667, 0.4989], ["N", 0.3333, 0.5, 0.4989], ["N", 0.5, 0.8333, 0.4989], ["N", 0.5, 0.3333, 0.4989], ["N", 0.6667, 0.6667, 0.4989], ["N", 0.8333, 1.0, 0.4989], ["N", 0.6667, 0.1667, 0.4989], ["N", 0.8333, 0.5, 0.4989], ["N", 0.0, 0.8333, 0.4989], ["N", 1.0, 0.3333, 0.4989], ["Ga", 0.1667, 0.6667, 0.455], ["Ga", 0.3333, 1.0, 0.455], ["Ga", 0.1667, 0.1667, 0.455], ["Ga", 0.3333, 0.5, 0.455], ["Ga", 0.5, 0.8333, 0.455], ["Ga", 0.5, 0.3333, 0.455], ["Ga", 0.6667, 0.6667, 0.455], ["Ga", 0.8333, 1.0, 0.455], ["Ga", 0.6667, 0.1667, 0.455], ["Ga", 0.8333, 0.5, 0.455], ["Ga", 0.0, 0.8333, 0.455], ["Ga", 1.0, 0.3333, 0.455], ["N", 0.0, 0.5, 0.4406], ["N", 0.1667, 0.8333, 0.4406], ["N", 0.0, 0.0, 0.4406], ["N", 0.1667, 0.3333, 0.4406], ["N", 0.3333, 0.6667, 0.4406], ["N", 0.3333, 0.1667, 0.4406], ["N", 0.5, 0.5, 0.4406], ["N", 0.6667, 0.8333, 0.4406], ["N", 0.5, 0.0, 0.4406], ["N", 0.6667, 0.3333, 0.4406], ["N", 0.8333, 0.6667, 0.4406], ["N", 0.8333, 0.1667, 0.4406], ["Ga", 0.0, 0.5, 0.3967], ["Ga", 0.1667, 0.8333, 0.3967], ["Ga", 0.0, 0.0, 0.3967], ["Ga", 0.1667, 0.3333, 0.3967], ["Ga", 0.3333, 0.6667, 0.3967], ["Ga", 0.3333, 0.1667, 0.3967], ["Ga", 0.5, 0.5, 0.3967], ["Ga", 0.6667, 0.8333, 0.3967], ["Ga", 0.5, 0.0, 0.3967], ["Ga", 0.6667, 0.3333, 0.3967], ["Ga", 0.8333, 0.6667, 0.3967], ["Ga", 0.8333, 0.1667, 0.3967], ["N", 0.1667, 0.6667, 0.3823], ["N", 0.3333, 1.0, 0.3823], ["N", 0.1667, 0.1667, 0.3823], ["N", 0.3333, 0.5, 0.3823], ["N", 0.5, 0.8333, 0.3823], ["N", 0.5, 0.3333, 0.3823], ["N", 0.6667, 0.6667, 0.3823], ["N", 0.8333, 1.0, 0.3823], ["N", 0.6667, 0.1667, 0.3823], ["N", 0.8333, 0.5, 0.3823], ["N", 0.0, 0.8333, 0.3823], ["N", 1.0, 0.3333, 0.3823], ["H", 0.3333, 1.0, 0.3594], ["H", 0.1667, 0.1667, 0.3594], ["H", 0.3333, 0.5, 0.3594], ["H", 0.5, 0.8333, 0.3594], ["H", 0.6667, 0.6667, 0.3594], ["H", 0.6667, 0.1667, 0.3594], ["H", 0.8333, 0.5, 0.3594], ["H", 0.0, 0.8333, 0.3594], ["H", 1.0, 0.3333, 0.3594], ["Ga", 0.0045, 0.502, 0.0002], ["Ga", 0.1662, 0.8413, 0.9987], ["Ga", 0.0001, 0.004, 0.0012], ["Ga", 0.1668, 0.336, 0.999], ["Ga", 0.3353, 0.6738, 0.9974], ["Ga", 0.3336, 0.1695, 0.9983], ["Ga", 0.5005, 0.4996, 0.0012], ["Ga", 0.6669, 0.834, 0.0011], ["Ga", 0.4996, 0.0075, 0.0012], ["Ga", 0.6713, 0.3367, 0.0013], ["Ga", 0.8378, 0.6684, 0.002], ["Ga", 0.8333, 0.1681, 0.0037], ["N", 0.1693, 0.6741, 0.0127], ["N", 0.331, 0.0041, 0.0148], ["N", 0.1684, 0.1719, 0.0143], ["N", 0.3332, 0.5057, 0.0133], ["N", 0.4995, 0.8384, 0.0138], ["N", 0.5012, 0.3323, 0.0143], ["N", 0.6678, 0.6657, 0.0145], ["N", 0.8323, 0.9995, 0.0154], ["N", 0.6677, 0.1695, 0.0158], ["N", 0.839, 0.502, 0.0161], ["N", 0.0012, 0.8382, 0.0151], ["N", 0.0035, 0.3364, 0.0153], ["Ga", 0.1674, 0.6683, 0.0573], ["Ga", 0.3324, 0.0006, 0.0581], ["Ga", 0.1676, 0.1679, 0.0579], ["Ga", 0.3327, 0.501, 0.0576], ["Ga", 0.4992, 0.8337, 0.0578], ["Ga", 0.4997, 0.3323, 0.0581], ["Ga", 0.667, 0.6662, 0.0584], ["Ga", 0.8335, 0.9994, 0.0588], ["Ga", 0.6664, 0.1671, 0.059], ["Ga", 0.8345, 0.5001, 0.0589], ["Ga", 0.0009, 0.8341, 0.0584], ["Ga", 0.0015, 0.3346, 0.0586], ["N", 0.0, 0.5, 0.0727], ["N", 0.1667, 0.8333, 0.0727], ["N", 0.0, 0.0, 0.0727], ["N", 0.1667, 0.3333, 0.0727], ["N", 0.3333, 0.6667, 0.0727], ["N", 0.3333, 0.1667, 0.0727], ["N", 0.5, 0.5, 0.0727], ["N", 0.6667, 0.8333, 0.0727], ["N", 0.5, 0.0, 0.0727], ["N", 0.6667, 0.3333, 0.0727], ["N", 0.8333, 0.6667, 0.0727], ["N", 0.8333, 0.1667, 0.0727], ["Ga", 0.0, 0.5, 0.1166], ["Ga", 0.1667, 0.8333, 0.1166], ["Ga", 0.0, 0.0, 0.1166], ["Ga", 0.1667, 0.3333, 0.1166], ["Ga", 0.3333, 0.6667, 0.1166], ["Ga", 0.3333, 0.1667, 0.1166], ["Ga", 0.5, 0.5, 0.1166], ["Ga", 0.6667, 0.8333, 0.1166], ["Ga", 0.5, 0.0, 0.1166], ["Ga", 0.6667, 0.3333, 0.1166], ["Ga", 0.8333, 0.6667, 0.1166], ["Ga", 0.8333, 0.1667, 0.1166], ["N", 0.1667, 0.6667, 0.131], ["N", 0.3333, 1.0, 0.131], ["N", 0.1667, 0.1667, 0.131], ["N", 0.3333, 0.5, 0.131], ["N", 0.5, 0.8333, 0.131], ["N", 0.5, 0.3333, 0.131], ["N", 0.6667, 0.6667, 0.131], ["N", 0.8333, 1.0, 0.131], ["N", 0.6667, 0.1667, 0.131], ["N", 0.8333, 0.5, 0.131], ["N", 0.0, 0.8333, 0.131], ["N", 1.0, 0.3333, 0.131], ["Ga", 0.1667, 0.6667, 0.1749], ["Ga", 0.3333, 1.0, 0.1749], ["Ga", 0.1667, 0.1667, 0.1749], ["Ga", 0.3333, 0.5, 0.1749], ["Ga", 0.5, 0.8333, 0.1749], ["Ga", 0.5, 0.3333, 0.1749], ["Ga", 0.6667, 0.6667, 0.1749], ["Ga", 0.8333, 1.0, 0.1749], ["Ga", 0.6667, 0.1667, 0.1749], ["Ga", 0.8333, 0.5, 0.1749], ["Ga", 0.0, 0.8333, 0.1749], ["Ga", 1.0, 0.3333, 0.1749], ["N", 0.0, 0.5, 0.1893], ["N", 0.1667, 0.8333, 0.1893], ["N", 0.0, 0.0, 0.1893], ["N", 0.1667, 0.3333, 0.1893], ["N", 0.3333, 0.6667, 0.1893], ["N", 0.3333, 0.1667, 0.1893], ["N", 0.5, 0.5, 0.1893], ["N", 0.6667, 0.8333, 0.1893], ["N", 0.5, 0.0, 0.1893], ["N", 0.6667, 0.3333, 0.1893], ["N", 0.8333, 0.6667, 0.1893], ["N", 0.8333, 0.1667, 0.1893], ["Ga", 0.0, 0.5, 0.2332], ["Ga", 0.1667, 0.8333, 0.2332], ["Ga", 0.0, 0.0, 0.2332], ["Ga", 0.1667, 0.3333, 0.2332], ["Ga", 0.3333, 0.6667, 0.2332], ["Ga", 0.3333, 0.1667, 0.2332], ["Ga", 0.5, 0.5, 0.2332], ["Ga", 0.6667, 0.8333, 0.2332], ["Ga", 0.5, 0.0, 0.2332], ["Ga", 0.6667, 0.3333, 0.2332], ["Ga", 0.8333, 0.6667, 0.2332], ["Ga", 0.8333, 0.1667, 0.2332], ["N", 0.1667, 0.6667, 0.2476], ["N", 0.3333, 1.0, 0.2476], ["N", 0.1667, 0.1667, 0.2476], ["N", 0.3333, 0.5, 0.2476], ["N", 0.5, 0.8333, 0.2476], ["N", 0.5, 0.3333, 0.2476], ["N", 0.6667, 0.6667, 0.2476], ["N", 0.8333, 1.0, 0.2476], ["N", 0.6667, 0.1667, 0.2476], ["N", 0.8333, 0.5, 0.2476], ["N", 0.0, 0.8333, 0.2476], ["N", 1.0, 0.3333, 0.2476], ["H", 0.3333, 1.0, 0.2705], ["H", 0.1667, 0.1667, 0.2705], ["H", 0.3333, 0.5, 0.2705], ["H", 0.5, 0.8333, 0.2705], ["H", 0.6667, 0.6667, 0.2705], ["H", 0.6667, 0.1667, 0.2705], ["H", 0.8333, 0.5, 0.2705], ["H", 0.0, 0.8333, 0.2705], ["H", 1.0, 0.3333, 0.2705], ["O", 0.3976, 0.5502, 0.912], ["Zr", 0.678, 0.9072, 0.7493], ["Zr", 0.7006, 0.6358, 0.825], ["O", 0.0207, 0.4924, 0.9581], ["O", 0.3475, 0.3328, 0.7194], ["O", 0.2891, 0.6499, 0.7279], ["Nb", 0.971, 0.2695, 0.9326], ["O", 0.0446, 0.5786, 0.8559], ["O", 0.0025, 0.0304, 0.6685], ["O", 0.2937, 0.0266, 0.9035], ["O", 0.3965, 0.2149, 0.7633], ["O", 0.848, 0.1616, 0.6721], ["O", 0.9104, 0.132, 0.9032], ["Nb", 0.0115, 0.1657, 0.6938], ["O", 0.0372, 0.9053, 0.7768], ["O", 0.7157, 0.3756, 0.9615], ["O", 0.343, 0.6669, 0.6719], ["O", 0.3078, 0.1804, 0.9569], ["Nb", 0.1263, 0.9929, 0.9325], ["O", 0.3387, 0.6918, 0.9553], ["O", 0.7555, 0.8322, 0.7974], ["Zr", 0.3209, 0.5004, 0.6985], ["O", 0.7522, 0.5707, 0.6668], ["Nb", 0.8564, 0.5131, 0.9385], ["O", 0.6488, 0.8116, 0.961], ["O", 0.0048, 0.1625, 0.788], ["O", 0.8369, 0.349, 0.7864], ["O", 0.0063, 0.5165, 0.671], ["O", 0.7058, 0.3122, 0.6727], ["Zr", 0.8604, 0.9602, 0.8772], ["O", 0.7175, 0.0457, 0.7839], ["O", 0.1495, 0.8348, 0.8517], ["Zr", 0.9606, 0.9733, 0.8068], ["O", 0.7626, 0.0191, 0.8428], ["O", 0.9881, 0.8825, 0.9019], ["O", 0.8684, 0.3484, 0.914], ["O", 0.796, 0.8335, 0.7324], ["O", 0.2576, 0.3492, 0.8565], ["O", 0.1097, 0.431, 0.7798], ["Nb", 0.2382, 0.7339, 0.8381], ["O", 0.8355, 0.6276, 0.7916], ["O", 0.9747, 0.5744, 0.7428], ["Nb", 0.334, 0.142, 0.7137], ["O", 0.9048, 0.7099, 0.7071], ["O", 0.4516, 0.2203, 0.8503], ["O", 0.5559, 0.7036, 0.8372], ["O", 0.4944, 0.0662, 0.9627], ["O", 0.466, 0.4598, 0.961], ["O", 0.3084, 0.6874, 0.8815], ["Zr", 0.9601, 0.3876, 0.8702], ["O", 0.9831, 0.2932, 0.8352], ["Zr", 0.591, 0.875, 0.8163], ["Zr", 0.2899, 0.619, 0.7721], ["Zr", 0.677, 0.1424, 0.6995], ["O", 0.5077, 0.1654, 0.7158], ["Zr", 0.1722, 0.3325, 0.8114], ["O", 0.5627, 0.1457, 0.8074], ["O", 0.8641, 0.8054, 0.8471], ["O", 0.5963, 0.2215, 0.9055], ["O", 0.4856, 0.5218, 0.673], ["O", 0.095, 0.3424, 0.7217], ["O", 0.1568, 0.3335, 0.956], ["O", 0.0906, 0.0839, 0.7218], ["Zr", 0.8605, 0.5001, 0.696], ["O", 0.4986, 0.7782, 0.7769], ["O", 0.5506, 0.5024, 0.8573], ["O", 0.7702, 0.5362, 0.9042], ["Zr", 0.9498, 0.2858, 0.7531], ["Zr", 0.3493, 0.8309, 0.6968], ["Zr", 0.2, 0.6142, 0.9203], ["Nb", 0.4513, 0.227, 0.8044], ["Zr", 0.9612, 0.7054, 0.8727], ["O", 0.7937, 0.5483, 0.8491], ["O", 0.2654, 0.5567, 0.8294], ["Zr", 0.5396, 0.7629, 0.9256], ["O", 0.8089, 0.3209, 0.7265], ["O", 0.0437, 0.6539, 0.9117], ["Nb", 0.4665, 0.0599, 0.9216], ["O", 0.1744, 0.8859, 0.9578], ["O", 0.6941, 0.815, 0.6713], ["O", 0.3548, 0.4657, 0.7824], ["O", 0.2107, 0.8263, 0.6707], ["O", 0.0115, 0.0122, 0.9599], ["O", 0.6867, 0.8103, 0.8953], ["O", 0.5563, 0.9423, 0.7225], ["Zr", 0.3938, 0.5558, 0.8638], ["O", 0.8791, 0.661, 0.9623], ["O", 0.3169, 0.146, 0.673], ["Zr", 0.6267, 0.3797, 0.8741], ["Zr", 0.2555, 0.1683, 0.8664], ["O", 0.0489, 0.0619, 0.85], ["Zr", 0.7703, 0.1963, 0.8183], ["Zr", 0.6911, 0.6757, 0.6973], ["O", 0.8499, 0.1765, 0.963], ["Zr", 0.0181, 0.8808, 0.7325], ["O", 0.5749, 0.4203, 0.7982], ["O", 0.6803, 0.4845, 0.7375], ["O", 0.2339, 0.9434, 0.7243], ["O", 0.4348, 0.3289, 0.9008], ["O", 0.2147, 0.7225, 0.7966], ["O", 0.1158, 0.4215, 0.9025], ["Nb", 0.8194, 0.4951, 0.7654], ["O", 0.7545, 0.2951, 0.8553], ["O", 0.5113, 0.6044, 0.7276], ["O", 0.4275, 0.8715, 0.8372], ["O", 0.5073, 0.9206, 0.9133], ["Nb", 0.3381, 0.3487, 0.9322], ["O", 0.1732, 0.1746, 0.9098], ["O", 0.1667, 0.3244, 0.6708], ["Zr", 0.479, 0.4338, 0.7534], ["O", 0.5098, 0.9924, 0.6708], ["O", 0.2595, 0.1884, 0.8152], ["O", 0.8449, 0.1028, 0.7269]]}, "structure_after_r2scan": {"lattice_angstrom": [[9.567, 5.524, 0.0], [-9.567, 5.524, 0.0], [0.0, 0.0, 44.542]], "sites_fractional": [["Ga", 0.0023, 0.4991, 0.6294], ["Ga", 0.1699, 0.8291, 0.6306], ["Ga", 0.9986, 0.9968, 0.6277], ["Ga", 0.1668, 0.3285, 0.6284], ["Ga", 0.3343, 0.6643, 0.6294], ["Ga", 0.3318, 0.1616, 0.6311], ["Ga", 0.5001, 0.4995, 0.6318], ["Ga", 0.6681, 0.8295, 0.6301], ["Ga", 0.5, 0.9974, 0.6292], ["Ga", 0.6702, 0.3308, 0.632], ["Ga", 0.8234, 0.6528, 0.629], ["Ga", 0.8337, 0.1634, 0.6296], ["N", 0.1685, 0.6637, 0.6149], ["N", 0.3336, 0.9985, 0.6154], ["N", 0.1687, 0.1632, 0.6148], ["N", 0.3327, 0.4965, 0.6156], ["N", 0.5014, 0.8304, 0.6157], ["N", 0.501, 0.3308, 0.6182], ["N", 0.6634, 0.6624, 0.6145], ["N", 0.8315, 0.9971, 0.6148], ["N", 0.6675, 0.164, 0.6157], ["N", 0.8338, 0.4934, 0.6145], ["N", 0.9973, 0.8254, 0.6177], ["N", 0.0002, 0.3304, 0.6157], ["Ga", 0.167, 0.6663, 0.5716], ["Ga", 0.3335, 0.0002, 0.5718], ["Ga", 0.1678, 0.1667, 0.5713], ["Ga", 0.3338, 0.5, 0.5718], ["Ga", 0.5005, 0.833, 0.5719], ["Ga", 0.5005, 0.3334, 0.573], ["Ga", 0.6658, 0.666, 0.5715], ["Ga", 0.8323, 0.9996, 0.5714], ["Ga", 0.6669, 0.1668, 0.572], ["Ga", 0.8331, 0.4986, 0.5715], ["Ga", 0.9996, 0.8315, 0.5723], ["Ga", 0.9998, 0.3332, 0.5718], ["N", 0.0, 0.5, 0.5572], ["N", 0.1667, 0.8333, 0.5572], ["N", 0.0, 0.0, 0.5572], ["N", 0.1667, 0.3333, 0.5572], ["N", 0.3333, 0.6667, 0.5572], ["N", 0.3333, 0.1667, 0.5572], ["N", 0.5, 0.5, 0.5572], ["N", 0.6667, 0.8333, 0.5572], ["N", 0.5, 0.0, 0.5572], ["N", 0.6667, 0.3333, 0.5572], ["N", 0.8333, 0.6667, 0.5572], ["N", 0.8333, 0.1667, 0.5572], ["Ga", 0.0, 0.5, 0.5133], ["Ga", 0.1667, 0.8333, 0.5133], ["Ga", 0.0, 0.0, 0.5133], ["Ga", 0.1667, 0.3333, 0.5133], ["Ga", 0.3333, 0.6667, 0.5133], ["Ga", 0.3333, 0.1667, 0.5133], ["Ga", 0.5, 0.5, 0.5133], ["Ga", 0.6667, 0.8333, 0.5133], ["Ga", 0.5, 0.0, 0.5133], ["Ga", 0.6667, 0.3333, 0.5133], ["Ga", 0.8333, 0.6667, 0.5133], ["Ga", 0.8333, 0.1667, 0.5133], ["N", 0.1667, 0.6667, 0.4989], ["N", 0.3333, 1.0, 0.4989], ["N", 0.1667, 0.1667, 0.4989], ["N", 0.3333, 0.5, 0.4989], ["N", 0.5, 0.8333, 0.4989], ["N", 0.5, 0.3333, 0.4989], ["N", 0.6667, 0.6667, 0.4989], ["N", 0.8333, 1.0, 0.4989], ["N", 0.6667, 0.1667, 0.4989], ["N", 0.8333, 0.5, 0.4989], ["N", 0.0, 0.8333, 0.4989], ["N", 1.0, 0.3333, 0.4989], ["Ga", 0.1667, 0.6667, 0.455], ["Ga", 0.3333, 1.0, 0.455], ["Ga", 0.1667, 0.1667, 0.455], ["Ga", 0.3333, 0.5, 0.455], ["Ga", 0.5, 0.8333, 0.455], ["Ga", 0.5, 0.3333, 0.455], ["Ga", 0.6667, 0.6667, 0.455], ["Ga", 0.8333, 1.0, 0.455], ["Ga", 0.6667, 0.1667, 0.455], ["Ga", 0.8333, 0.5, 0.455], ["Ga", 0.0, 0.8333, 0.455], ["Ga", 1.0, 0.3333, 0.455], ["N", 0.0, 0.5, 0.4406], ["N", 0.1667, 0.8333, 0.4406], ["N", 0.0, 0.0, 0.4406], ["N", 0.1667, 0.3333, 0.4406], ["N", 0.3333, 0.6667, 0.4406], ["N", 0.3333, 0.1667, 0.4406], ["N", 0.5, 0.5, 0.4406], ["N", 0.6667, 0.8333, 0.4406], ["N", 0.5, 0.0, 0.4406], ["N", 0.6667, 0.3333, 0.4406], ["N", 0.8333, 0.6667, 0.4406], ["N", 0.8333, 0.1667, 0.4406], ["Ga", 0.0, 0.5, 0.3967], ["Ga", 0.1667, 0.8333, 0.3967], ["Ga", 0.0, 0.0, 0.3967], ["Ga", 0.1667, 0.3333, 0.3967], ["Ga", 0.3333, 0.6667, 0.3967], ["Ga", 0.3333, 0.1667, 0.3967], ["Ga", 0.5, 0.5, 0.3967], ["Ga", 0.6667, 0.8333, 0.3967], ["Ga", 0.5, 0.0, 0.3967], ["Ga", 0.6667, 0.3333, 0.3967], ["Ga", 0.8333, 0.6667, 0.3967], ["Ga", 0.8333, 0.1667, 0.3967], ["N", 0.1667, 0.6667, 0.3823], ["N", 0.3333, 1.0, 0.3823], ["N", 0.1667, 0.1667, 0.3823], ["N", 0.3333, 0.5, 0.3823], ["N", 0.5, 0.8333, 0.3823], ["N", 0.5, 0.3333, 0.3823], ["N", 0.6667, 0.6667, 0.3823], ["N", 0.8333, 1.0, 0.3823], ["N", 0.6667, 0.1667, 0.3823], ["N", 0.8333, 0.5, 0.3823], ["N", 0.0, 0.8333, 0.3823], ["N", 1.0, 0.3333, 0.3823], ["H", 0.3333, 1.0, 0.3594], ["H", 0.1667, 0.1667, 0.3594], ["H", 0.3333, 0.5, 0.3594], ["H", 0.5, 0.8333, 0.3594], ["H", 0.6667, 0.6667, 0.3594], ["H", 0.6667, 0.1667, 0.3594], ["H", 0.8333, 0.5, 0.3594], ["H", 0.0, 0.8333, 0.3594], ["H", 1.0, 0.3333, 0.3594], ["Ga", 0.0048, 0.505, 0.9995], ["Ga", 0.1657, 0.8422, 0.9977], ["Ga", 0.9984, 0.0046, 0.0013], ["Ga", 0.1648, 0.3375, 0.999], ["Ga", 0.3343, 0.6744, 0.9977], ["Ga", 0.3322, 0.1701, 0.9988], ["Ga", 0.4995, 0.501, 0.0006], ["Ga", 0.6666, 0.8359, 0.0004], ["Ga", 0.4985, 0.0073, 0.001], ["Ga", 0.6701, 0.3359, 0.002], ["Ga", 0.8363, 0.668, 0.0006], ["Ga", 0.8336, 0.17, 0.0036], ["N", 0.1691, 0.676, 0.0127], ["N", 0.3295, 0.0044, 0.0144], ["N", 0.1671, 0.1729, 0.0141], ["N", 0.3325, 0.5058, 0.0132], ["N", 0.4991, 0.8386, 0.0137], ["N", 0.5003, 0.3339, 0.0141], ["N", 0.6675, 0.6672, 0.0138], ["N", 0.8316, 0.0006, 0.0154], ["N", 0.6667, 0.1686, 0.0157], ["N", 0.8386, 0.5032, 0.0155], ["N", 1.0, 0.8376, 0.0142], ["N", 0.0033, 0.3396, 0.015], ["Ga", 0.1673, 0.6685, 0.0573], ["Ga", 0.332, 0.0004, 0.058], ["Ga", 0.1672, 0.168, 0.058], ["Ga", 0.3327, 0.5009, 0.0576], ["Ga", 0.4993, 0.8338, 0.0578], ["Ga", 0.4995, 0.3328, 0.0581], ["Ga", 0.6671, 0.6666, 0.058], ["Ga", 0.8331, 0.9994, 0.0588], ["Ga", 0.6662, 0.1667, 0.0591], ["Ga", 0.8347, 0.5005, 0.0586], ["Ga", 0.0006, 0.8337, 0.058], ["Ga", 0.0015, 0.3351, 0.0586], ["N", 0.0, 0.5, 0.0727], ["N", 0.1667, 0.8333, 0.0727], ["N", 0.0, 0.0, 0.0727], ["N", 0.1667, 0.3333, 0.0727], ["N", 0.3333, 0.6667, 0.0727], ["N", 0.3333, 0.1667, 0.0727], ["N", 0.5, 0.5, 0.0727], ["N", 0.6667, 0.8333, 0.0727], ["N", 0.5, 0.0, 0.0727], ["N", 0.6667, 0.3333, 0.0727], ["N", 0.8333, 0.6667, 0.0727], ["N", 0.8333, 0.1667, 0.0727], ["Ga", 0.0, 0.5, 0.1166], ["Ga", 0.1667, 0.8333, 0.1166], ["Ga", 0.0, 0.0, 0.1166], ["Ga", 0.1667, 0.3333, 0.1166], ["Ga", 0.3333, 0.6667, 0.1166], ["Ga", 0.3333, 0.1667, 0.1166], ["Ga", 0.5, 0.5, 0.1166], ["Ga", 0.6667, 0.8333, 0.1166], ["Ga", 0.5, 0.0, 0.1166], ["Ga", 0.6667, 0.3333, 0.1166], ["Ga", 0.8333, 0.6667, 0.1166], ["Ga", 0.8333, 0.1667, 0.1166], ["N", 0.1667, 0.6667, 0.131], ["N", 0.3333, 1.0, 0.131], ["N", 0.1667, 0.1667, 0.131], ["N", 0.3333, 0.5, 0.131], ["N", 0.5, 0.8333, 0.131], ["N", 0.5, 0.3333, 0.131], ["N", 0.6667, 0.6667, 0.131], ["N", 0.8333, 1.0, 0.131], ["N", 0.6667, 0.1667, 0.131], ["N", 0.8333, 0.5, 0.131], ["N", 0.0, 0.8333, 0.131], ["N", 1.0, 0.3333, 0.131], ["Ga", 0.1667, 0.6667, 0.1749], ["Ga", 0.3333, 1.0, 0.1749], ["Ga", 0.1667, 0.1667, 0.1749], ["Ga", 0.3333, 0.5, 0.1749], ["Ga", 0.5, 0.8333, 0.1749], ["Ga", 0.5, 0.3333, 0.1749], ["Ga", 0.6667, 0.6667, 0.1749], ["Ga", 0.8333, 1.0, 0.1749], ["Ga", 0.6667, 0.1667, 0.1749], ["Ga", 0.8333, 0.5, 0.1749], ["Ga", 0.0, 0.8333, 0.1749], ["Ga", 1.0, 0.3333, 0.1749], ["N", 0.0, 0.5, 0.1893], ["N", 0.1667, 0.8333, 0.1893], ["N", 0.0, 0.0, 0.1893], ["N", 0.1667, 0.3333, 0.1893], ["N", 0.3333, 0.6667, 0.1893], ["N", 0.3333, 0.1667, 0.1893], ["N", 0.5, 0.5, 0.1893], ["N", 0.6667, 0.8333, 0.1893], ["N", 0.5, 0.0, 0.1893], ["N", 0.6667, 0.3333, 0.1893], ["N", 0.8333, 0.6667, 0.1893], ["N", 0.8333, 0.1667, 0.1893], ["Ga", 0.0, 0.5, 0.2332], ["Ga", 0.1667, 0.8333, 0.2332], ["Ga", 0.0, 0.0, 0.2332], ["Ga", 0.1667, 0.3333, 0.2332], ["Ga", 0.3333, 0.6667, 0.2332], ["Ga", 0.3333, 0.1667, 0.2332], ["Ga", 0.5, 0.5, 0.2332], ["Ga", 0.6667, 0.8333, 0.2332], ["Ga", 0.5, 0.0, 0.2332], ["Ga", 0.6667, 0.3333, 0.2332], ["Ga", 0.8333, 0.6667, 0.2332], ["Ga", 0.8333, 0.1667, 0.2332], ["N", 0.1667, 0.6667, 0.2476], ["N", 0.3333, 1.0, 0.2476], ["N", 0.1667, 0.1667, 0.2476], ["N", 0.3333, 0.5, 0.2476], ["N", 0.5, 0.8333, 0.2476], ["N", 0.5, 0.3333, 0.2476], ["N", 0.6667, 0.6667, 0.2476], ["N", 0.8333, 1.0, 0.2476], ["N", 0.6667, 0.1667, 0.2476], ["N", 0.8333, 0.5, 0.2476], ["N", 0.0, 0.8333, 0.2476], ["N", 1.0, 0.3333, 0.2476], ["H", 0.3333, 1.0, 0.2705], ["H", 0.1667, 0.1667, 0.2705], ["H", 0.3333, 0.5, 0.2705], ["H", 0.5, 0.8333, 0.2705], ["H", 0.6667, 0.6667, 0.2705], ["H", 0.6667, 0.1667, 0.2705], ["H", 0.8333, 0.5, 0.2705], ["H", 0.0, 0.8333, 0.2705], ["H", 1.0, 0.3333, 0.2705], ["O", 0.3735, 0.5499, 0.9119], ["Zr", 0.6794, 0.9102, 0.7505], ["Zr", 0.6856, 0.6281, 0.8249], ["O", 0.0242, 0.5092, 0.9572], ["O", 0.3407, 0.3279, 0.7186], ["O", 0.2826, 0.6467, 0.7274], ["Nb", 0.9641, 0.2424, 0.9297], ["O", 0.0276, 0.5828, 0.847], ["O", 0.9991, 0.0356, 0.6676], ["O", 0.2725, 0.0269, 0.9031], ["O", 0.3813, 0.2071, 0.7633], ["O", 0.8436, 0.1616, 0.6723], ["O", 0.8737, 0.0864, 0.9058], ["Nb", 0.0061, 0.1646, 0.6943], ["O", 0.0277, 0.9059, 0.7772], ["O", 0.7103, 0.3558, 0.9619], ["O", 0.3397, 0.6653, 0.6716], ["O", 0.3072, 0.1819, 0.957], ["Nb", 0.1075, 0.9829, 0.9313], ["O", 0.334, 0.6886, 0.9556], ["O", 0.7513, 0.845, 0.7953], ["Zr", 0.3148, 0.4981, 0.6986], ["O", 0.7421, 0.5654, 0.666], ["Nb", 0.842, 0.4954, 0.9384], ["O", 0.6499, 0.8221, 0.9599], ["O", 0.9884, 0.1669, 0.7891], ["O", 0.8295, 0.3478, 0.786], ["O", 0.9977, 0.5161, 0.6704], ["O", 0.7006, 0.3094, 0.6726], ["Zr", 0.8303, 0.9393, 0.8758], ["O", 0.7021, 0.0498, 0.7848], ["O", 0.1445, 0.8427, 0.8499], ["Zr", 0.9549, 0.9766, 0.8073], ["O", 0.7509, 0.0174, 0.843], ["O", 0.9715, 0.8654, 0.9018], ["O", 0.856, 0.3235, 0.9149], ["O", 0.7888, 0.8296, 0.7319], ["O", 0.2478, 0.3566, 0.8561], ["O", 0.1004, 0.4358, 0.7791], ["Nb", 0.2276, 0.7345, 0.8367], ["O", 0.8159, 0.622, 0.7915], ["O", 0.9641, 0.5865, 0.743], ["Nb", 0.3246, 0.1365, 0.7138], ["O", 0.899, 0.712, 0.7044], ["O", 0.427, 0.2117, 0.8502], ["O", 0.5451, 0.6988, 0.8337], ["O", 0.4865, 0.054, 0.962], ["O", 0.4676, 0.4687, 0.9598], ["O", 0.2721, 0.6689, 0.8796], ["Zr", 0.948, 0.4076, 0.8717], ["O", 0.9756, 0.3065, 0.8373], ["Zr", 0.5803, 0.8776, 0.8157], ["Zr", 0.2863, 0.6207, 0.772], ["Zr", 0.6712, 0.1406, 0.7001], ["O", 0.499, 0.1595, 0.7157], ["Zr", 0.1608, 0.3387, 0.812], ["O", 0.5576, 0.1569, 0.8084], ["O", 0.8559, 0.8038, 0.8445], ["O", 0.5696, 0.2027, 0.904], ["O", 0.4792, 0.5206, 0.6725], ["O", 0.089, 0.3393, 0.7217], ["O", 0.1583, 0.3412, 0.9556], ["O", 0.0824, 0.0762, 0.7214], ["Zr", 0.8521, 0.4996, 0.6955], ["O", 0.4927, 0.7818, 0.7759], ["O", 0.5344, 0.4967, 0.8565], ["O", 0.732, 0.4999, 0.9071], ["Zr", 0.9441, 0.2854, 0.7536], ["Zr", 0.3482, 0.8296, 0.6969], ["Zr", 0.1892, 0.5897, 0.9214], ["Nb", 0.4341, 0.2223, 0.8048], ["Zr", 0.9596, 0.7089, 0.8693], ["O", 0.7791, 0.5482, 0.8514], ["O", 0.2642, 0.563, 0.8268], ["Zr", 0.5259, 0.7606, 0.9268], ["O", 0.8074, 0.3251, 0.7265], ["O", 0.0109, 0.6031, 0.9041], ["Nb", 0.4423, 0.046, 0.9218], ["O", 0.1653, 0.88, 0.9559], ["O", 0.69, 0.8121, 0.6705], ["O", 0.3405, 0.461, 0.7806], ["O", 0.2139, 0.8273, 0.6699], ["O", 0.0023, 0.0099, 0.9599], ["O", 0.6489, 0.7847, 0.8917], ["O", 0.5554, 0.9401, 0.7224], ["Zr", 0.3871, 0.5618, 0.8632], ["O", 0.8619, 0.6473, 0.9603], ["O", 0.311, 0.1415, 0.6729], ["Zr", 0.6059, 0.3706, 0.8746], ["Zr", 0.2362, 0.1718, 0.867], ["O", 0.0307, 0.0595, 0.8517], ["Zr", 0.768, 0.2014, 0.8195], ["Zr", 0.6833, 0.6732, 0.6969], ["O", 0.8599, 0.1783, 0.9633], ["Zr", 0.0095, 0.8724, 0.7328], ["O", 0.5561, 0.4158, 0.7982], ["O", 0.6715, 0.4795, 0.737], ["O", 0.224, 0.9374, 0.7238], ["O", 0.4113, 0.3243, 0.9001], ["O", 0.2145, 0.7316, 0.7949], ["O", 0.0966, 0.3998, 0.9011], ["Nb", 0.81, 0.4932, 0.7654], ["O", 0.7443, 0.2989, 0.8561], ["O", 0.5029, 0.5978, 0.7274], ["O", 0.4194, 0.8698, 0.838], ["O", 0.4784, 0.9051, 0.9112], ["Nb", 0.3289, 0.3441, 0.9343], ["O", 0.1477, 0.1715, 0.9115], ["O", 0.1618, 0.3244, 0.6706], ["Zr", 0.469, 0.4289, 0.7532], ["O", 0.5108, 0.9919, 0.6705], ["O", 0.2377, 0.1884, 0.815], ["O", 0.8399, 0.1019, 0.7274]]}, "definitions": "The barrier for holes is the channel's valence edge less the insulator's, and that for electrons is the insulator's conduction edge less the channel's. By our own rule, the glass's valence edge passes over one filled level for every 20 anions, which in oxides usually puts it 0.2 to 0.7 eV under the highest, and with nitrogen can put it further. Its conduction edge passes over up to as many empty levels that are spread over fewer than ten atoms.", "run_times": ["r²SCAN and HSE06 on the channel's crystal (4 atoms): 11 s on 16 vCPUs (Intel Xeon).", "melt, quench and vibrations of the glass with PET-MAD, 6 runs (104 atoms): 1,535 to 2,185 s each on 4 vCPUs (AMD EPYC).", "r²SCAN relaxation of the glass in the DFT code, 6 runs (104 atoms): 171 to 678 s each on 16 vCPUs (AMD EPYC, Intel Xeon).", "levels of the glass in the DFT code, once with HSE06 and twice with dielectric-dependent PBE0, 6 runs (104 atoms): 225 to 460 s each on 16 vCPUs (AMD EPYC, Intel Xeon).", "melt and quench of the insulator on the channel with PET-MAD, 10 runs (281 atoms): 625 to 1,730 s each on 16 vCPUs (AMD EPYC, Intel Xeon).", "r²SCAN relaxation of the stack in the DFT code, 10 runs (371 atoms): 413 to 655 s each on 16 vCPUs (AMD EPYC, Intel Xeon)."]}